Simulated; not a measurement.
{"formula": "HfRuPtZn", "space_group": "F-43m", "property": "band gap", "method": {"name": "HSE06, without phonons or spin–orbit coupling, but for the values that name the coupling", "program": "dft", "known_error": "In our tests HSE06 closed several narrow gaps, of up to 0.3 eV, and an optical one of 0.75 eV. A zero can also be false where the real crystal has a lower symmetry."}, "structure": {"cell": {"a": 6.282}, "sites": [["Hf", "4a", 0, 0, 0], ["Ru", "4c", 0.25, 0.25, 0.25], ["Pt", "4d", 0.75, 0.75, 0.75], ["Zn", "4b", 0.5, 0.5, 0.5]], "relaxed_in": "r²SCAN", "starting_structure": "a calculated one from the Open Quantum Materials Database"}, "values": {"band_gap_eV": 0.0, "band_gap_with_spin_orbit_eV": 0.0}, "ground_state": {"method": "r²SCAN", "program": "dft", "energy_above_hull_meV_per_atom": 0, "band_gap_eV": 0.0, "band_gap_with_spin_orbit_eV": 0.0, "magnetic_order": "none"}, "notes_on_the_results": {"notes": ["When HSE06 is made self-consistent with spin–orbit coupling, there is still no gap."]}, "run_times": {"this_property": ["HSE06 single point with band energies (4 atoms, 6×6×6 k-mesh, bands at 5 k-points): 14 s on 16 vCPUs (AMD EPYC).", "r²SCAN+SOC single point with band energies (4 atoms, 432 k-points, with a search for the band edges over many further k-points): 18 s on 4 vCPUs (AMD EPYC).", "HSE06+SOC single point with band energies (4 atoms, 6×6×6 k-mesh, bands at 3 k-points): 74 s on 16 vCPUs (AMD EPYC).", "Together these used 25 vCPU-minutes."]}}